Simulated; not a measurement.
{"formula": "MgP2", "space_group": "Pna2_1", "property": "relaxed structure and formation energy", "method": {"name": "r²SCAN", "program": "dft", "known_error": "On compounds other than oxides and halides in our tests, it missed measured formation enthalpies by 0.06 eV per atom and volumes by 1.6% on average. Its competing phases and elements may have used any of our builds. Put on one zero, their energies agreed within 0.13 meV per atom in nine of ten, but about one magnetic run in fifty ended in another state."}, "notes": ["A learned potential took the relaxation's first steps, and DFT finished it. No distortion of lower symmetry was looked for, except any that an order of spins or orbitals brings, so the crystal may be unstable against one.", "The hull is built from a list of measured and predicted phases of these elements, in the same method. Most of those were relaxed by a learned potential and then loosely by DFT, which in a few left the potential's cell as it was.", "A label such as P1 counts that element's sites, in the structure's order.", "The formation energy is relative to hcp Mg and black P (measured enthalpies usually start from red P or else from white P, which lies higher).", "The gap in r²SCAN is typically 20 to 30% too narrow, by our tests."], "structure": {"cell": {"a": 9.845, "b": 5.373, "c": 5.243}, "sites": [["Mg", "4a", 0.1481, 0.1017, 0], ["P", "4a", 0.0047, 0.7274, 0.1435], ["P", "4a", 0.122, 0.4465, 0.3429]], "relaxed_in": "r²SCAN", "before_relaxation": {"source": "a calculated one from the Alexandria database", "space_group": "Pna2_1", "cell": {"a": 9.897, "b": 5.395, "c": 5.266}, "sites": [["Mg", "4a", 0.1479, 0.1033, 0], ["P", "4a", 0.0048, 0.7276, 0.143], ["P", "4a", 0.1221, 0.447, 0.3433]]}}, "values": {"formation_energy_eV_per_atom": -0.478, "energy_above_hull_meV_per_atom": 63, "cohesive_energy_eV_per_atom": 3.31, "band_gap_eV": 1.55, "gap_is_direct": false, "least_direct_gap_eV": 1.79, "density_g_per_cm3": 2.07, "volume_Å3_per_atom": 23.11, "magnetic_order": "none", "dimensions_of_bonding": 3, "is_polar": true, "nearest_neighbours_Å": {"P–P": 2.17, "Mg–P": 2.55}, "neighbours": {"Mg": "4 P (1 at 2.55, 2 at 2.57 and 1 at 2.59 Å) [MgP₄ tetrahedron, angles 100 to 123°]", "P1": "2 P at 2.17 and 2.22 Å (110° apart) and 2 Mg at 2.57 Å", "P2": "2 P at 2.17 and 2.22 Å (110° apart) and 2 Mg at 2.55 and 2.59 Å"}, "lowest_mixture_of_other_formulas": [{"formula": "MgP4", "space_group": "P2_1/c", "share_of_atoms": 0.667, "formation_energy_eV_per_atom": -0.399, "structure_is_from": "the Materials Project"}, {"formula": "Mg3P2", "space_group": "Ia-3", "share_of_atoms": 0.333, "formation_energy_eV_per_atom": -0.824, "structure_is_from": "the Materials Project"}], "energy_above_that_mixture_meV_per_atom": 63}, "notes_on_the_results": {"notes": ["Through its 4 P, Mg shares corners with 4 Mg (Mg–P–Mg 105 to 112°).", "Another structure of this formula, one built by analogy with a form of ZnP₂, in space group P4_32_12, lies 3 meV per atom below the crystal, which counts as a tie, and has nearly the same volume.", "No moments survive from a start with parallel spins.", "The band gap is indirect, from a point near k = (0, 0, 0.17) to a point near k = (0.5, 0.08, 0.04). The least direct gap lies at a point near k = (0.34, 0.06, 0.06). Here k is in the reciprocal axes of the conventional cell."]}, "run_times": {"relaxation_and_ground_state": ["The learned potential PET-MAD, first guess at the structure, which DFT may not use (12 atoms): 14 s on 4 vCPUs (Intel Xeon).", "r²SCAN single point, 2 runs (12 atoms): 19 s (36 k-points, spin-polarised) and 36 s (144 k-points) on 4 vCPUs (Intel Xeon).", "r²SCAN relaxation (12 atoms, 36 k-points, 5 steps): 13 s on 4 vCPUs (Intel Xeon 6975P-C).", "r²SCAN single point with band energies, 4 runs (12 atoms, 36 k-points): from 10 s (bands at 15 k-points) to 22 s (bands at 28 k-points) on 4 vCPUs (Intel Xeon), summing to 59 s.", "Together these used 9.4 vCPU-minutes."]}}